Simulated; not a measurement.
{"formula": "PtSb2", "space_group": "Pa-3", "property": "the electronic and static permittivities, Born charges and optical vibrations at Γ", "method": {"name": "the dielectric response, starting from the crystal as relaxed in r²SCAN0", "program": "our DFT code", "as_run": ["Our DFT code calculated the response to a field and the vibrations at Γ by perturbation theory in r²SCAN0, for the relaxed crystal. The force constants come from a coarser k-mesh than usual, on which soft polar vibrations come out too soft."], "in_general": "Perturbation theory gives the electronic permittivity and, except in most magnets, the Born charges. Where it can't take the ground state's functional, another stands in. Harmonic vibrations give the ions' part. Against measurements, r²SCAN's electronic permittivity was typically 5% off (HSE06's 2%), at worst 31% high or 66% low, and the top frequency 3%. Across 120 crystals, r²SCAN's static permittivity was typically 4% off below 20, and 21% above. Our DFT code gives the electrons' response and force constants. A repeat uses VASP. Our own scripts take slopes where runs give only forces or Berry phases, impose symmetry and sum rules, find the modes, and apply Gonze and Lee's formulas."}, "caution": "Some of these results are doubtful; see the notes after them.", "structure": {"cell": {"a": 6.44}, "sites": [["Pt", "4a", 0, 0, 0], ["Sb", "8c", 0.3759, 0.3759, 0.3759]], "relaxed_in": "r²SCAN0", "starting_structure": "a measured one from the Crystallography Open Database"}, "values": {"electronic_permittivity": null, "static_permittivity": null, "refractive_index": null, "birefringence": null, "lowest_optical_vibration_at_Γ_in_cm⁻¹": null, "highest_vibration_at_Γ_without_the_longitudinal_shift_in_cm⁻¹": null, "highest_vibration_at_Γ_with_the_longitudinal_shift_in_cm⁻¹": null}, "notes_on_the_results": {"notes": ["Our DFT code calculated the response to a field and the vibrations at Γ by perturbation theory in r²SCAN0, for the relaxed crystal. The force constants come from a coarser k-mesh than usual, on which soft polar vibrations come out too soft.", "This tool's values are printed only as calculated, and are too unsure to count as results. The response to a field didn't converge with the k-points of our usual mesh, and no finer one was run.", "Electronic permittivity ε∞, with the ions held: 20.60. Well below the gap and above the vibrations, the mean gives a refractive index of 4.539.", "Born charges in e, as means over directions: Pt −4.57 (principal values −5.79, −3.96 and −3.96), Sb +2.29 (principal values +2.10, +2.10 and +2.67).", "Static permittivity, with the ions free and the cell held: 25.9. Of the 5.29 that the ions add to the mean, 2.10 comes from the vibration at 201 cm⁻¹ (kinetic energy 58% Sb and 42% Pt), 1.40 from that at 144 cm⁻¹ (84% Pt and 16% Sb) and 0.72 from that at 87 cm⁻¹ (60% Sb and 40% Pt). The polar vibrations' mean frequency, weighted by what each adds and taken over inverse squares, is 143 cm⁻¹.", "Optical vibrations at Γ, without the longitudinal shift, in cm⁻¹: 84, 87* (×3), 100 (×2), 134* (×3), 142, 144* (×3), 151 (×2), 160 (×3), 189* (×3), 193 (×3), 198 (×2), 201* (×3), 203, 217 (×3). Those marked * are infrared-active. The lowest one's kinetic energy is 76% Sb and 24% Pt, and the highest one's 100% Sb. With the field that a long polar wave brings, the polar vibrations reach 213 cm⁻¹ at most, so the highest frequency is still the 217 of one that isn't polar."], "on_the_method": {"caveats": ["This tool's values are printed only as calculated, and are too unsure to count as results."]}}, "run_times": {"this_calculation": ["Our DFT code, r²SCAN0 DFPT Γ-point phonons with their ground state (12 atoms, 3×3×3 k-mesh): 6.3 min on 16 vCPUs (Intel Xeon).", "Our DFT code, r²SCAN0 single point (12 atoms, 32 k-points): 30 s on 16 vCPUs (Intel Xeon).", "Our DFT code, r²SCAN0 DFPT permittivity and Born charges with their ground state (12 atoms, 32 k-points): 3.9 min on 32 vCPUs (Intel Xeon).", "Together these used 3.9 vCPU-hours."]}}